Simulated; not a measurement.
{"series": "Permittivity and gap: anatase TiO₂ with n times 1 Be for Ti and 2 interstitial H, in the lowest arrangement found, stress-free", "what_changes": "the share", "about": "These values are gathered from the members' own records, and the series may have further members that aren't given here. A pair of members is compared in the methods that have both. The methods disagree on it if two put it in opposite orders, each by more than any stated margin, and it's otherwise too close to tell if one is within that margin. Signs are counted likewise. A percentage is null where the mean size is within the margin. Agreement between methods doesn't show that they're right.", "quantities": [{"quantity": "1000 over the mean static permittivity", "methods_and_checks": [{"for": ["n = 0"], "about": "DFT in VASP at 0 K, in small ordered cells, from structures that the learned potential PET-MAD proposed. Each functional has its own relaxations. A ferroelectric cell's permittivity is that of one frozen domain. So a dopant or strain that makes it more polar can lower it here, and yet raise it at room temperature, by bringing the Curie point nearer. No such permittivity has a check against measurements. Of the checks against measurements that bear on such cells, r²SCAN+rVV10 passed 1 and missed 2, as the members' records say."}, {"for": ["n = 1 in 16 formula units, Ti₁₅BeH₂O₃₂", "n = 1 in 8 formula units, Ti₇BeH₂O₁₆"], "about": "DFT in VASP at 0 K, in small ordered cells, from structures that the learned potential PET-MAD proposed. Each functional has its own relaxations. A ferroelectric cell's permittivity is that of one frozen domain. So a dopant or strain that makes it more polar can lower it here, and yet raise it at room temperature, by bringing the Curie point nearer. No such permittivity has a check against measurements. Of the checks against measurements that bear on such cells, r²SCAN+rVV10 passed 1 and missed 3, as the members' records say. It missed the check of changes with doping and alloying. A doped cell is one arrangement in one shape of cell, either of which can decide the sign of a change."}], "members": [{"member": "n = 0", "r²SCAN+rVV10": 21.0, "PBEsol": 19.3, "LDA": 22.4}, {"member": "n = 1 in 16 formula units, Ti₁₅BeH₂O₃₂", "note": "By formal charges, its ions' shifts give a polarisation in µC/cm² of 7.1 in r²SCAN+rVV10, 7.1 in PBEsol and 7.5 in the LDA.", "r²SCAN+rVV10": 22.4, "PBEsol": 20.8, "LDA": 24.3}, {"member": "n = 1 in 8 formula units, Ti₇BeH₂O₁₆", "note": "By formal charges, its ions' shifts give a polarisation in µC/cm² of 13.8 in r²SCAN+rVV10, 13.5 in PBEsol and 12.8 in the LDA.", "r²SCAN+rVV10": 28.7, "PBEsol": 26.9, "LDA": 30.5}], "agreement": {"margin": 0.4, "all methods": {"on_each_member's_sign": {"agree": 3, "disagree": 0}, "on_each_pair's_order": {"agree": 3, "disagree": 0}}, "PBEsol against r²SCAN+rVV10": {"on_each_member's_sign": {"agree": 3, "disagree": 0}, "on_each_pair's_order": {"agree": 3, "disagree": 0}, "mean_difference": -1.7, "mean_absolute_difference_as_percent_of_the_mean_size": 7.1, "mean_absolute_difference_in_changes_between_members_as_percent_of_their_mean_size": 2.6}, "LDA against r²SCAN+rVV10": {"on_each_member's_sign": {"agree": 3, "disagree": 0}, "on_each_pair's_order": {"agree": 3, "disagree": 0}, "mean_difference": 1.7, "mean_absolute_difference_as_percent_of_the_mean_size": 7.1, "mean_absolute_difference_in_changes_between_members_as_percent_of_their_mean_size": 6.5}}}, {"quantity": "the permittivity between fields of ±1 MV/cm along the most polarisable axis", "methods_and_checks": [{"for": ["n = 0"], "about": "DFT in VASP at 0 K, in small ordered cells, from structures that the learned potential PET-MAD proposed. Each functional has its own relaxations. Of the checks against measurements that bear on such cells, r²SCAN+rVV10 passed none and missed 1, as the members' records say."}, {"for": ["n = 1 in 16 formula units, Ti₁₅BeH₂O₃₂", "n = 1 in 8 formula units, Ti₇BeH₂O₁₆"], "about": "DFT in VASP at 0 K, in small ordered cells, from structures that the learned potential PET-MAD proposed. Each functional has its own relaxations. Of the checks against measurements that bear on such cells, r²SCAN+rVV10 passed none and missed 1, as the members' records say. A doped cell is one arrangement in one shape of cell, either of which can decide the sign of a change."}], "members": [{"member": "n = 0", "r²SCAN+rVV10": 57.3, "PBEsol": 62.6, "LDA": 53.1}, {"member": "n = 1 in 16 formula units, Ti₁₅BeH₂O₃₂", "r²SCAN+rVV10": 58.7, "PBEsol": 63.4, "LDA": 52.3}, {"member": "n = 1 in 8 formula units, Ti₇BeH₂O₁₆", "r²SCAN+rVV10": 44.9, "PBEsol": 49.8, "LDA": 41.9}], "agreement": {"margin": 1.6, "all methods": {"on_each_member's_sign": {"agree": 3, "disagree": 0}, "on_each_pair's_order": {"agree": 2, "disagree": 0, "too_close_to_tell": 1}}, "PBEsol against r²SCAN+rVV10": {"on_each_member's_sign": {"agree": 3, "disagree": 0}, "on_each_pair's_order": {"agree": 2, "disagree": 0, "too_close_to_tell": 1}, "mean_difference": 4.97, "mean_absolute_difference_as_percent_of_the_mean_size": 9.3, "mean_absolute_difference_in_changes_between_members_as_percent_of_their_mean_size": 4.3}, "LDA against r²SCAN+rVV10": {"on_each_member's_sign": {"agree": 3, "disagree": 0}, "on_each_pair's_order": {"agree": 2, "disagree": 0, "too_close_to_tell": 1}, "mean_difference": -4.53, "mean_absolute_difference_as_percent_of_the_mean_size": 8.5, "mean_absolute_difference_in_changes_between_members_as_percent_of_their_mean_size": 24.6}}}, {"quantity": "the gap, in eV", "methods_and_checks": [{"for": ["n = 0"], "about": "DFT in VASP at 0 K, in small ordered cells, from structures that the learned potential PET-MAD proposed. Each functional has its own relaxations, but for the hybrids and any G₀W₀, which are on the r²SCAN+rVV10 structures. Of the checks against measurements that bear on such cells, HSE06 passed 1 and missed none, as the members' records say."}, {"for": ["n = 1 in 16 formula units, Ti₁₅BeH₂O₃₂", "n = 1 in 8 formula units, Ti₇BeH₂O₁₆"], "about": "DFT in VASP at 0 K, in small ordered cells, from structures that the learned potential PET-MAD proposed. Each functional has its own relaxations, but for the hybrids and any G₀W₀, which are on the r²SCAN+rVV10 structures. Of the checks against measurements that bear on such cells, HSE06 passed 1 and missed none, as the members' records say. A doped cell is one arrangement in one shape of cell, either of which can decide the sign of a change."}], "members": [{"member": "n = 0", "r²SCAN+rVV10": 2.55, "PBEsol": 2.14, "LDA": 2.11, "HSE06": 3.69, "dielectric-dependent hybrid": 3.5, "G₀W₀": 3.91}, {"member": "n = 1 in 16 formula units, Ti₁₅BeH₂O₃₂", "r²SCAN+rVV10": 2.53, "PBEsol": 2.16, "LDA": 2.12, "HSE06": 3.67, "dielectric-dependent hybrid": 3.56}, {"member": "n = 1 in 8 formula units, Ti₇BeH₂O₁₆", "r²SCAN+rVV10": 2.74, "PBEsol": 2.34, "LDA": 2.34, "HSE06": 3.91, "dielectric-dependent hybrid": 3.88}], "agreement": {"margin": 0.02, "all methods": {"on_each_member's_sign": {"agree": 3, "disagree": 0}, "on_each_pair's_order": {"agree": 2, "disagree": 0, "too_close_to_tell": 1}}, "PBEsol against r²SCAN+rVV10": {"on_each_member's_sign": {"agree": 3, "disagree": 0}, "on_each_pair's_order": {"agree": 2, "disagree": 0, "too_close_to_tell": 1}, "mean_difference": -0.393, "mean_absolute_difference_as_percent_of_the_mean_size": 15.1, "mean_absolute_difference_in_changes_between_members_as_percent_of_their_mean_size": 19.0}, "LDA against r²SCAN+rVV10": {"on_each_member's_sign": {"agree": 3, "disagree": 0}, "on_each_pair's_order": {"agree": 2, "disagree": 0, "too_close_to_tell": 1}, "mean_difference": -0.417, "mean_absolute_difference_as_percent_of_the_mean_size": 16.0, "mean_absolute_difference_in_changes_between_members_as_percent_of_their_mean_size": 19.0}, "HSE06 against r²SCAN+rVV10": {"on_each_member's_sign": {"agree": 3, "disagree": 0}, "on_each_pair's_order": {"agree": 2, "disagree": 0, "too_close_to_tell": 1}, "mean_difference": 1.15, "mean_absolute_difference_as_percent_of_the_mean_size": 44.1, "mean_absolute_difference_in_changes_between_members_as_percent_of_their_mean_size": 14.3}, "dielectric-dependent hybrid against r²SCAN+rVV10": {"on_each_member's_sign": {"agree": 3, "disagree": 0}, "on_each_pair's_order": {"agree": 2, "disagree": 0, "too_close_to_tell": 1}, "mean_difference": 1.04, "mean_absolute_difference_as_percent_of_the_mean_size": 39.9, "mean_absolute_difference_in_changes_between_members_as_percent_of_their_mean_size": 90.5}}}]}